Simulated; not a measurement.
{"formula": "CeBr4", "space_group": "P2/c", "property": "orbital make-up of the electronic states", "method": {"name": "r²SCAN+rVV10, with Löwdin's projections of the states", "program": "our DFT code", "known_error": "In our tests on 61 crystals, our DFT code and VASP agreed within 0.05 eV on a centre and 1 point on a share nine times in ten, but another choice of orbitals often changes a share by 10 to 60% of itself, and typically moves a centre by 0.1 eV, or by 0.3 for an early metal's d and 0.7 for a metal's p."}, "notes": ["Our DFT code projects the states on free atoms' orbitals, made orthogonal by Löwdin's method, and our own script averages over energy, so counts and shares are approximate.", "A shell's centre is the mean energy of the middle 80% of its filled states, over all its element's atoms, and its marks are the means around their 10% and 90% points. Its count includes its share of the bonds, so a formally empty shell has one too.", "Energies are from the valence-band top, and states are counted down to −12 eV, or −17 for Ce 5d and Br 4p. A shell may have gaps between its marks, so its centre is a mean and needn't be a level. Weight in a distant band can pull a mark far out, and the centre too.", "The shares of the highest filled and the lowest empty state are means over any states that are degenerate with them. Those within 0.3 eV can differ, since a flatter band nearby can outweigh that state.", "The rest of the states lies in shells that aren't named, such as most elements' outer s, or in no orbital, as between the atoms. Most metals' empty p shells aren't projected on, so their neighbours' counts and shares take in part of that weight.", "The d shell of Ce is wide enough to take in part of the neighbours' states, so its weight in the filled states can be too high.", "These states are calculated without spin–orbit coupling, which would split Br 4p and Ce 4f.", "The remaining notes are on the crystal's structure and ground state.", "r²SCAN leaves the 4f electron of trivalent Ce at the Fermi level, which can make an insulator a metal. A partly filled 4f shell has several states in r²SCAN, and a calculation can end in one that is up to 0.1 eV per atom above the lowest.", "The gap of a halide in r²SCAN+rVV10 is typically 25 to 35% too narrow, by our tests."], "caution": "The crystal's structure or ground state is in some doubt; see the notes after the results.", "structure": {"cell": {"a": 6.864, "b": 7.798, "c": 7.017, "beta": 110.84}, "sites": [["Ce", "2e", 0, 0.1654, 0.25], ["Br", "4g", 0.2423, 0.1144, -0.001], ["Br", "4g", 0.264, 0.384, 0.5011]], "relaxed_in": "r²SCAN+rVV10", "starting_structure": "a calculated one from the Alexandria database"}, "values": {"filled_shells": {"Ce 5d": {"electrons_per_atom": 2.0, "centre_eV": null, "lower_mark_eV": null, "upper_mark_eV": -0.7}, "Ce 4f": {"electrons_per_atom": 1.0, "centre_eV": -0.77, "lower_mark_eV": -1.6, "upper_mark_eV": -0.2}, "Br 4p": {"electrons_per_atom": 5.2, "centre_eV": -1.27, "lower_mark_eV": -2.5, "upper_mark_eV": -0.3}}, "shares_within_0.3_eV_of_the_valence_band_top_percent": {"Br 4p": 91, "Ce 4f": 6, "Ce 5d": 2, "the rest": 1}, "shares_within_0.3_eV_of_the_conduction_band_bottom_percent": {"Ce 4f": 96, "Br 4p": 4}, "shares_of_the_highest_filled_state_percent": {"Br 4p": 93, "Ce 4f": 7, "the rest": 1}, "shares_of_the_lowest_empty_state_percent": {"Ce 4f": 100}}, "ground_state": {"method": "r²SCAN+rVV10", "program": "our DFT code", "energy_above_hull_meV_per_atom": 52, "magnetic_order": "none"}, "notes_on_the_results": {"notes": ["Part of Ce 5d lies far down, among the s bands, which pull its lower mark down to −12.8 eV, and can pull its centre too, which comes out at −2.92 eV, so neither is given as a value.", "The remaining notes are on the crystal's structure and ground state.", "The crystal lies 52 meV per atom above another structure of this formula, one built by analogy with a form of ThBr₄, in space group I4_1/a.", "Its Ce comes out tetravalent, with no moment, which is doubtful in a compound without N, O, F or Cl: in our tests Ce was trivalent in all 30 such compounds that had a gap and a measured structure, though most of their formulas ask for that. So the real crystal, if it exists, may have moments on Ce, and then a narrower gap or none, whatever the method's usual error."]}, "run_times": {"this_property": ["Our DFT code, r²SCAN+rVV10 single point with density of states (10 atoms, 4×4×4 k-mesh, 567-point k-mesh for the density of states): 45 s on 16 vCPUs (Intel Xeon)."]}}